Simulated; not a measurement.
{"formula": "Fr2RuO2F4", "space_group": "C2/m", "property": "relaxed structure and formation energy", "method": {"name": "r²SCAN", "program": "dft", "known_error": "On oxides and halides in our tests, it missed measured formation enthalpies by 0.07 eV per atom and volumes by 1% on average."}, "notes": ["A learned potential took the relaxation's first steps, and DFT finished it. No distortion of lower symmetry was looked for, except any that an order of spins or orbitals brings, so the crystal may be unstable against one.", "The values with spin–orbit coupling rest on a further run, with no atom moved. All the others leave it out.", "The hull is built from a list of measured and predicted phases of these elements, in the same method. Most of those were relaxed by a learned potential and then loosely by DFT, which in a few left the potential's cell as it was.", "Our list of phases has no other structure of this formula, so none was compared.", "Nearly all the compounds of Fr from which the hull is built are copies of like elements' compounds, so a missing competing phase is likelier than usual.", "Francium has no stable isotope, so this crystal is radioactive.", "The gap in r²SCAN is typically 20 to 30% too narrow, by our tests."], "structure": {"cell": {"a": 10.9, "b": 6.446, "c": 5.065, "beta": 89.89}, "sites": [["Fr", "4i", 0.3373, 0, 0.7036], ["Ru", "2a", 0, 0, 0], ["O", "4i", 0.1223, 0, 0.2127], ["F", "8j", 0.0806, 0.2225, 0.7938]], "relaxed_in": "r²SCAN", "before_relaxation": {"source": "a guess, made by putting other elements into another crystal's structure, with its cell estimated from like compounds, by learned potentials and a fit to DFT's volumes", "space_group": "C2/m", "cell": {"a": 10.742, "b": 6.434, "c": 5.155, "beta": 90.33}, "sites": [["Fr", "4i", 0.34, 0, 0.7015], ["Ru", "2a", 0, 0, 0], ["O", "4i", 0.1212, 0, 0.2259], ["F", "8j", 0.0873, 0.2281, 0.8021]]}}, "values": {"formation_energy_eV_per_atom": -2.131, "energy_above_hull_meV_per_atom": 0, "band_gap_eV": 1.4, "gap_is_direct": true, "least_direct_gap_eV": 1.4, "density_g_per_cm3": 6.11, "volume_Å3_per_atom": 19.77, "magnetic_order": "none", "formation_energy_with_spin_orbit_eV_per_atom": -2.132, "band_gap_with_spin_orbit_eV": 1.39, "least_direct_gap_with_spin_orbit_eV": 1.41, "dimensions_of_bonding": 3, "is_polar": false, "nearest_neighbours_Å": {"Ru–O": 1.72, "Ru–F": 1.98, "Fr–F": 3.18}, "neighbours": {"Fr": "8 F at 3.18 to 3.24 Å and 4 O (2 at 3.28, 1 at 3.42 and 1 at 3.48 Å) [distorted FrF₈O₄ anticuboctahedron]", "Ru": "2 O at 1.72 Å (180° apart) and 4 F at 1.98 Å [RuO₂F₄ octahedron, uneven bonds]", "O": "1 Ru at 1.72 Å and 4 Fr (2 at 3.28, 1 at 3.42 and 1 at 3.48 Å)", "F": "1 Ru at 1.98 Å and 4 Fr at 3.18 to 3.24 Å"}, "shortest_distances_of_other_pairs_Å": {"Fr–Ru": 3.97}, "lowest_mixture_of_other_formulas": [{"formula": "Fr3RuF7", "space_group": "P4/mbm", "share_of_atoms": 0.489, "formation_energy_eV_per_atom": -2.615, "structure_is_by_analogy": true}, {"formula": "FrRuO4", "space_group": "Pnma", "share_of_atoms": 0.267, "formation_energy_eV_per_atom": -1.208, "structure_is_by_analogy": true}, {"formula": "Fr2RuF6", "space_group": "P-3m1", "share_of_atoms": 0.2, "formation_energy_eV_per_atom": -2.575, "structure_is_by_analogy": true}, {"formula": "O2", "space_group": "C2/m", "share_of_atoms": 0.044, "formation_energy_eV_per_atom": -0.028, "structure_is_from": "the Materials Project"}], "energy_above_that_mixture_meV_per_atom": -14}, "notes_on_the_results": {"notes": ["The formation energy is relative to bcc Fr (a calculated form, as the solid has never been made), hcp Ru, O₂ molecules and F₂ molecules.", "The relaxed crystal is itself among the listed phases, one built by analogy with a form of Cs₂RuO₂F₄.", "No moments survive from a start with parallel spins.", "The band gap is direct, at the zone-boundary point k = (0.5, 0.5, 0.5). The valence bands are as high at a point near k = (0, 0.33, 0.4), to within 0.01 eV. Here k is in the reciprocal axes of the conventional cell."]}, "run_times": {"relaxation_and_ground_state": ["The learned potential PET-MAD, first guess at the structure, which DFT may not use (9 atoms): 10 s on 4 vCPUs (AMD EPYC).", "r²SCAN single point, 3 runs (9 atoms): from 10 s (32 k-points) to 42 s (50 k-points, spin-polarised) on 4 vCPUs (Intel Xeon), summing to 72 s.", "r²SCAN relaxation (9 atoms, 50 k-points, 7 steps): 41 s on 4 vCPUs (Intel Xeon).", "r²SCAN single point with band energies, 2 runs (9 atoms, 50 k-points): 9 s (bands at 22 k-points) and 16 s (bands at 108 k-points) on 4 vCPUs (Intel Xeon).", "r²SCAN+SOC single point with band energies (9 atoms, 32 k-points, bands at 13 k-points): 29 s on 16 vCPUs (Intel Xeon).", "Together these used 18 vCPU-minutes."]}}